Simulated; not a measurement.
{"material": "amorphous Ge₂₁Se₇₉", "family": "selector and phase-change alloys", "design": {"base": "Se", "second": "Ge", "second_percent": 21, "third": null, "third_percent": 0, "fourth": null, "fourth_percent": 0}, "nominal_atomic_percent": {"Ge": 21.0, "Se": 79.0}, "method": "One cell of this glass, which learned potentials quenched from the melt and DFT then relaxed. One cell's values scatter about the glass's. The melts were cooled under a load, which was chosen to bring six trial glasses near their measured densities. So fast a quench leaves more disorder than a real glass has, and the composition may really crystallise or unmix. VASP then calculated the cells in r²SCAN+rVV10 at one k-point, without spin. A cell counts as relaxed if no force is over 0.15 eV/Å. A learned potential proposes how the ions follow a strain or a field, and directions in which it slides are pinned. That can leave one cell's modulus a fifth too high. The moduli are Voigt's averages, an upper bound. Neighbours are counted within 0.4 Å of the sum of their covalent radii but not across four-membered rings, and their means are over the atoms. The mean bond length averages each kind of bond's median. The formation energy is from the elements' crystals and molecules, whose runs had their own cutoff and k-meshes, with no correction. The electrons' responses are plain r²SCAN's. The spectrum is of independent electrons on a finer mesh, with the empty bands raised by HSE06's shift. Tauc's line is fitted where α is 100,000 to 400,000 per cm. The index is at 1550 nm, from that spectrum alone. The index leaves out the defects' absorption, below the Tauc gap or under 0.25 eV in r²SCAN. A nearly gapless cell's index can be a fifth from the others'.", "check_against_measurements": {"summary": "Against measurements on chalcogenide films and glasses, this method's mean error, and its root-mean-square error in a change, were: density 3% low and 4% (32 cases, and 1 with no value); Young's modulus 14% low and 20% (32 cases); index 7% high and 11% (18 cases); dielectric constant κ 4% high and 24% (8 cases, and 2 with no value); Tauc gap 22% low and 29% (27 cases). Over amorphous materials of all sorts, they were 1% high and 2% for 50 bond lengths, and 1% high and 13% for 53 coordination numbers. Between like materials the Tauc gap did no better than predicting no change. There were too few cases to judge dielectric constant κ. No formation energy or thermal conductivity was compared.", "properties": {"density": {"bar": "met", "least_change_taken_as_resolved": "10%"}, "Young's modulus": {"bar": "missed, with an error in a change of 20%, against a bar of 13% and 44% for predicting no change", "least_change_taken_as_resolved": "22%"}, "refractive index": {"bar": "missed, with an error in a change of 11%, against a bar of 3.5% and 22% for predicting no change", "least_change_taken_as_resolved": "13%"}, "mean bond length": {"bar": "missed, with an error in a change of 2.7% among films, against a bar of 2% and 22% for predicting no change", "least_change_taken_as_resolved": "4%"}, "mean coordination number": {"bar": "missed, with an error in a change of 13% (15% among films), against a bar of 10% and 69% for predicting no change", "least_change_taken_as_resolved": "17%"}}, "failed": {"Tauc gap, between like materials": "an error in a change of 29%, against a bar of 9% and 24% for predicting no change"}}, "atoms_in_the_cell": {"Ge": 21, "Se": 79}, "density_g_per_cm3": 4.22, "youngs_modulus_gpa": 15.029, "mean_coordination": 2.42, "mean_bond_length_angstrom": 2.377, "formation_energy_ev_per_atom": -0.112, "bulk_modulus_gpa": 10.834, "shear_modulus_gpa": 5.922, "failures": [], "structure_from_the_learned_potential": {"cubic_cell_side_angstrom": 14.534, "positions_angstrom": {"Ge": [[13.356, 10.938, 1.73], [3.547, 13.203, 13.856], [13.926, 5.712, 7.562], [2.245, 7.447, 13.898], [9.546, 7.822, 9.345], [11.649, 8.582, 3.673], [10.575, 13.236, 11.743], [5.003, 5.987, 13.813], [6.645, 2.733, 13.371], [10.364, 11.858, 3.782], [4.893, 11.464, 7.623], [10.863, 10.311, 11.076], [2.955, 11.766, 9.848], [10.983, 2.0, 9.734], [6.042, 2.461, 6.132], [9.469, 2.757, 6.599], [5.684, 8.962, 5.206], [12.932, 3.37, 0.934], [9.55, 1.819, 12.929], [5.809, 6.773, 2.637], [2.001, 13.573, 6.933]], "Se": [[10.381, 5.995, 1.809], [4.947, 11.321, 13.392], [4.086, 0.675, 12.707], [3.907, 8.224, 2.385], [1.401, 12.677, 12.933], [11.465, 3.044, 5.367], [1.187, 6.506, 4.42], [7.739, 4.042, 5.596], [5.35, 1.394, 4.089], [11.83, 13.548, 4.634], [6.942, 6.268, 0.632], [9.962, 14.383, 9.746], [11.208, 3.105, 11.826], [1.625, 2.132, 14.501], [6.104, 3.062, 2.623], [7.401, 7.773, 4.072], [12.536, 11.931, 11.476], [6.857, 0.823, 7.64], [8.615, 3.171, 0.096], [0.887, 4.778, 6.0], [8.049, 12.389, 3.75], [10.563, 8.335, 1.556], [8.097, 12.804, 0.198], [4.91, 1.783, 0.176], [11.8, 5.244, 0.043], [4.188, 7.395, 6.256], [4.241, 7.919, 12.687], [10.573, 9.887, 8.782], [3.089, 5.63, 0.67], [0.562, 12.099, 5.736], [11.65, 6.37, 4.546], [10.229, 2.884, 3.315], [14.352, 13.088, 1.94], [13.718, 4.022, 9.282], [3.51, 13.795, 1.663], [4.784, 4.814, 3.577], [3.069, 10.053, 8.222], [10.709, 14.454, 13.759], [13.007, 1.928, 8.481], [4.165, 13.094, 6.055], [13.44, 11.48, 7.216], [5.674, 4.498, 12.108], [6.403, 11.224, 0.651], [13.932, 9.707, 14.306], [8.789, 6.978, 7.284], [3.021, 2.086, 8.116], [7.768, 7.937, 10.965], [11.104, 8.234, 12.279], [1.604, 13.616, 9.274], [1.635, 5.111, 11.525], [4.587, 10.2, 3.53], [11.755, 13.173, 6.918], [2.065, 8.253, 5.649], [13.803, 9.577, 3.617], [11.046, 11.487, 1.487], [0.349, 7.37, 9.003], [9.523, 3.583, 8.787], [12.177, 7.125, 6.775], [2.017, 10.745, 11.768], [7.57, 1.293, 11.733], [11.618, 1.635, 1.947], [2.343, 6.421, 9.673], [10.292, 9.904, 5.119], [1.26, 2.096, 2.278], [1.635, 9.398, 0.565], [1.565, 1.311, 6.391], [0.372, 6.681, 12.673], [5.997, 7.879, 9.414], [6.812, 10.415, 6.712], [11.288, 6.686, 10.52], [1.966, 12.364, 2.663], [8.951, 11.505, 11.83], [4.293, 3.746, 7.127], [6.734, 6.094, 8.1], [5.282, 12.358, 9.785], [7.978, 14.112, 2.167], [8.804, 0.486, 6.376], [0.063, 4.118, 2.438], [13.939, 2.183, 13.661]]}}, "structure_relaxed_by_dft": {"cubic_cell_side_angstrom": 14.51, "positions_angstrom": {"Ge": [[13.292, 10.919, 1.723], [3.545, 13.179, 13.862], [13.872, 5.711, 7.537], [2.18, 7.402, 13.906], [9.534, 7.763, 9.337], [11.607, 8.56, 3.634], [10.577, 13.195, 11.735], [4.957, 5.939, 13.807], [6.666, 2.716, 13.361], [10.311, 11.846, 3.793], [4.917, 11.482, 7.607], [10.882, 10.256, 11.044], [2.952, 11.819, 9.827], [10.97, 1.981, 9.709], [6.051, 2.488, 6.101], [9.499, 2.713, 6.587], [5.693, 8.965, 5.226], [12.932, 3.392, 0.929], [9.572, 1.801, 12.912], [5.792, 6.792, 2.645], [1.995, 13.554, 6.883]], "Se": [[10.34, 5.976, 1.809], [4.888, 11.254, 13.433], [4.14, 0.645, 12.665], [3.851, 8.191, 2.423], [1.38, 12.705, 12.951], [11.498, 2.975, 5.343], [1.207, 6.509, 4.436], [7.793, 4.032, 5.564], [5.327, 1.441, 4.056], [11.744, 13.55, 4.696], [6.91, 6.211, 0.639], [9.904, 14.349, 9.762], [11.23, 3.081, 11.799], [1.655, 2.203, 14.5], [6.108, 3.135, 2.631], [7.411, 7.818, 4.025], [12.549, 11.912, 11.419], [6.821, 0.852, 7.645], [8.647, 3.164, 0.105], [0.863, 4.763, 5.993], [7.997, 12.431, 3.717], [10.462, 8.324, 1.544], [8.104, 12.778, 0.169], [4.934, 1.764, 0.175], [11.744, 5.233, 0.021], [4.202, 7.409, 6.32], [4.158, 7.842, 12.652], [10.547, 9.853, 8.756], [3.038, 5.561, 0.67], [0.532, 12.066, 5.708], [11.609, 6.344, 4.507], [10.213, 2.886, 3.303], [14.298, 13.066, 1.939], [13.704, 3.997, 9.243], [3.472, 13.802, 1.683], [4.764, 4.854, 3.619], [3.083, 10.078, 8.22], [10.761, 14.416, 13.74], [12.98, 1.899, 8.423], [4.172, 13.08, 6.006], [13.428, 11.398, 7.201], [5.688, 4.478, 12.096], [6.38, 11.256, 0.703], [13.906, 9.722, 14.249], [8.797, 6.95, 7.254], [3.066, 2.063, 8.087], [7.772, 7.854, 10.966], [11.092, 8.186, 12.249], [1.577, 13.648, 9.221], [1.567, 5.076, 11.507], [4.531, 10.171, 3.567], [11.702, 13.071, 6.965], [2.073, 8.247, 5.695], [13.796, 9.506, 3.561], [10.977, 11.472, 1.491], [0.366, 7.374, 8.96], [9.52, 3.575, 8.768], [12.179, 7.175, 6.712], [2.035, 10.803, 11.753], [7.577, 1.243, 11.741], [11.604, 1.648, 1.902], [2.331, 6.392, 9.679], [10.266, 9.876, 5.114], [1.266, 2.122, 2.283], [1.623, 9.419, 0.537], [1.576, 1.331, 6.365], [0.297, 6.642, 12.671], [6.018, 7.833, 9.386], [6.845, 10.431, 6.708], [11.31, 6.648, 10.474], [1.951, 12.31, 2.618], [8.973, 11.437, 11.85], [4.29, 3.771, 7.093], [6.739, 6.052, 8.064], [5.282, 12.428, 9.763], [7.999, 14.139, 2.119], [8.768, 0.453, 6.392], [0.051, 4.14, 2.465], [13.955, 2.199, 13.632]]}}, "run_times": ["melt and quench on a learned NEP in LAMMPS, and an anneal on PET-MAD-S 1.6, 6 runs (100 atoms): 688 to 731 s each on 4 vCPUs (Intel Xeon).", "r²SCAN+rVV10 relaxation in VASP, 6 runs (100 atoms): 278 to 5,595 s each on 16 vCPUs (AMD EPYC, Intel Xeon).", "r²SCAN response to a field in VASP, 3 runs (100 atoms): 1,172 to 1,188 s each on 16 vCPUs (Intel Xeon).", "r²SCAN+rVV10 force constants in VASP, 3 runs (100 atoms): 581 to 708 s each on 16 vCPUs (AMD EPYC, Intel Xeon).", "r²SCAN+rVV10 elastic constants in VASP, 6 runs (100 atoms): 729 to 1,502 s each on 16 vCPUs (AMD EPYC, Intel Xeon).", "HSE06 levels in VASP, 4 runs (100 atoms): 153 to 1,370 s each on 16 vCPUs (AMD EPYC, Intel Xeon).", "r²SCAN optical spectrum in VASP, 4 runs (100 atoms): 365 to 964 s each on 16 vCPUs (AMD EPYC, Intel Xeon).", "r²SCAN response to a field in VASP, with no result: 179 s on 16 vCPUs (AMD EPYC)."]}